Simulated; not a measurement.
{"formula": "PtTeCl2", "space_group": "P-1", "property": "refractive index and optical absorption", "method": {"name": "r²SCAN+rVV10 by independent particles, moved to HSE06's gap, without excitons, local fields, phonons or spin–orbit coupling", "program": "dft", "known_error": "In our tests on 54 crystals with direct gaps over 1.2 eV, it missed the refractive index measured below the gap by 3% on average, while Abbe numbers were about a quarter too high, and absorption near the edge was often only half the measured."}, "notes": ["Local fields would lower the index and the absorption most for light polarised perpendicular to its layers. In our tests on four layered semiconductors, that index less the one within the layers was 0.2 to 0.6 too high, so a large birefringence may be half the real one, and a small one many times too small or of the wrong sign. If p, d or f levels of Pt and Te form a band edge, spin–orbit coupling mixes them, which can brighten a weak or forbidden transition, though not one that parity forbids, and can shrink the spread between polarisations.", "The onsets share the error of HSE06's gap. We have no test on such crystals, and in our tests on nine compounds of Pd, Pt or Ir without moments, none an oxide, fluoride or chloride, HSE06 missed the measured gap by 0.3 eV on average, either way.", "Coordinates of k are in the reciprocal axes of the conventional cell.", "The remaining notes are on the crystal's structure and ground state.", "In our tests on compounds of Rh, Ir, Pd, Pt or Au with oxygen or a halogen, the gap in r²SCAN+rVV10 was typically 30 to 50% narrower than HSE06's, which may itself be too wide."], "caution": "Some of these results are doubtful; see the notes after them.", "structure": {"cell": {"a": 3.966, "b": 6.757, "c": 7.719, "alpha": 72.8, "beta": 84.68, "gamma": 83.41}, "sites": [["Pt", "2i", 0.2204, 0.2486, -0.0008], ["Te", "2i", 0.315, 0.9929, 0.8093], ["Cl", "2i", 0.1667, 0.4823, 0.1887], ["Cl", "2i", 0.3225, 0.784, 0.4368]], "relaxed_in": "r²SCAN+rVV10", "starting_structure": "a calculated one from the Alexandria database"}, "values": {"refractive_index_at_long_wavelengths": 2.94, "electronic_permittivity": 8.63, "refractive_index_at_589_nm": 3.56, "refractive_index_at_589_nm_by_polarisation": {"at 23° from c": 3.12, "at 40° from b": 3.6, "at 42° from a": 3.93}, "birefringence_at_long_wavelengths": 0.443, "birefringence_at_589_nm": 0.808, "abbe_number": null, "onset_of_direct_absorption_at_1_per_μm_eV": 1.98, "onset_above_band_gap_eV": 0.15, "onset_of_direct_absorption_at_10_per_μm_eV": 2.39, "direct_absorption_at_589_nm_per_μm": 1.5, "efficiency_of_an_ideal_solar_cell_0.5_μm_thick_by_direct_absorption_percent": 20.8}, "ground_state": {"method": "r²SCAN+rVV10", "program": "dft", "energy_above_hull_meV_per_atom": 1, "magnetic_order": "none"}, "notes_on_the_results": {"notes": ["Every transition is moved up by 0.58 eV, which makes the least direct gap 1.90 eV, as in HSE06. The band gap in HSE06 is 1.83 eV, and without phonons nothing is absorbed between the two.", "The transition across r²SCAN+rVV10's least direct gap, at the zone-boundary point k = (0.5, 0, 0), is weak: its Kane energy 2|p|²/m is 0.68 eV, as a mean over polarisations. The first transition at that point whose mean Kane energy is 1 eV or more lies 0.84 eV higher.", "Some polarisation reaches 1 per μm at 1.91 eV, and at 2.30 eV all of them do, a spread of 0.39 eV. The first polarisation lies at 20° from b and the last at 37° from c, 85° apart.", "Up to 9 eV, the mean ε₂, smoothed by 0.1 eV, has peaks of 13 at 3.7 eV and 5.8 at 7.3 eV.", "Light of 589 nm lies above the direct gap, so the index there is the real part of a complex one, which we haven't tested and which can change fast with the wavelength. The mean index rises by 0.5970 from 656 to 486 nm, for an Abbe number of 4.3, which doesn't count, since the crystal absorbs at or near those wavelengths.", "Sunlight (AM1.5G) offers 18.9 mA/cm² above the band gap of 1.83 eV, of which a film 500 nm thick on a mirror, with no reflection at its front, absorbs 14.9 by direct transitions. With only the radiative loss of a perfect absorber with that gap, a film's efficiency would be 20.8%.", "Spin–orbit coupling, which is left out, narrows the least direct gap by 0.06 eV, and may move the onsets by as much."]}, "run_times": {"this_property": ["HSE06 single point with band energies (8 atoms, 84 k-points, bands at 9 k-points): 20 s on 16 vCPUs (Intel Xeon).", "r²SCAN+rVV10 single point with independent-particle optics (8 atoms, 84 k-points, 95 bands, k·p interpolation between the k-points): 1.9 min on 4 vCPUs (Intel Xeon).", "r²SCAN+rVV10 single point with independent-particle optics (8 atoms, 84 k-points, 1 k-point for the optics, 23 empty bands): 51 s on 4 vCPUs (Intel Xeon).", "Together these used 16 vCPU-minutes."]}}